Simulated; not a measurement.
{"formula": "Ba3GaAlGe2", "space_group": "Imm2", "property": "plasma frequency and Fermi velocity", "method": {"name": "r²SCAN", "program": "The DFT code and BoltzTraP2 26.3.1", "known_error": "In our tests on 28 metals, its plasma frequencies missed the measured ones by 13% in the median and were mostly too high, most of all in the magnets Fe and FeSn, at 1.7 and 2.6 times the measured."}, "notes": ["BoltzTraP2 interpolated the bands from 484 irreducible k-points. The sums over the Fermi surface are at 300 K, without spin–orbit coupling. The plasma frequency is Drude's, unscreened. All electrons are taken to have one mean free path λ, which isn't calculated. Correlations that make electrons heavier are left out."], "values": {"plasma_frequency_eV": 2.08, "rms_fermi_velocity_1e5_m_per_s": 3.83, "resistivity_times_mean_free_path_1e-16_ohm_m2": 45.4, "lowest_plasma_frequency_eV": 0.66, "highest_plasma_frequency_eV": 2.88, "resistivity_times_mean_free_path_along_best_axis_1e-16_ohm_m2": 24.9, "resistivity_times_mean_free_path_along_worst_axis_1e-16_ohm_m2": 393}, "structure": {"cell": {"a": 4.34, "b": 5.131, "c": 19.885}, "sites": [["Ba", "2a", 0, 0, 0], ["Ba", "2a", 0, 0, 0.3659], ["Ba", "2b", 0, 0.5, 0.6796], ["Ga", "2b", 0, 0.5, 0.1189], ["Al", "2b", 0, 0.5, 0.2452], ["Ge", "2a", 0, 0, 0.5472], ["Ge", "2a", 0, 0, 0.8156]], "relaxed_in": "r²SCAN", "starting_structure": "a calculated one from the Open Quantum Materials Database"}, "ground_state": {"method": "r²SCAN", "program": "dft", "energy_above_hull_meV_per_atom": 0, "magnetic_order": "none"}, "notes_on_the_results": {"notes": ["The plasma frequency is 2.88 eV along a, 2.06 along b and 0.66 along c, with a root mean square of 2.08. On their own k-mesh, these sums have 0.36 states per eV and atom at the Fermi level.", "The resistivity times λ is 24.9 × 10⁻¹⁶ Ω m² along a, 42.8 along b and 393 along c, with a harmonic mean of 45.4."]}, "run_times": {"this_property": ["r²SCAN single point with band energies (7 atoms, 200 k-points, bands at 73 k-points): 29 s on 4 vCPUs (AMD EPYC).", "r²SCAN single point with band energies, 4 runs (7 atoms, 200 k-points): from 13 s (bands at 192 k-points) to 27 s (bands at 484 k-points) on 16 vCPUs (AMD EPYC), summing to 73 s.", "BoltzTraP2, band interpolation and Boltzmann transport, 3 runs (7 atoms, 3 bands): from 3 s (73 irreducible k-points) to 4 s (192 irreducible k-points) on 4 vCPUs (AMD EPYC), summing to 10 s.", "Together these used 22 vCPU-minutes."]}}